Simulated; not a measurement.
{"formula": "Sr2PtInO6", "space_group": "P2_1/c", "property": "Bader charges", "method": {"name": "r²SCAN, with Bader's analysis of the density", "program": "our DFT code", "known_error": "In our tests on over 100 crystals, our DFT code's and VASP's mean charges of an element differed by 0.01 e in the median, and by about 0.3 e at most, in perchlorates, where our DFT code's match a calculation with all the electrons."}, "notes": ["A Bader charge is not an oxidation state: in a salt it's usually smaller, and in an alloy it also counts how the atoms share the space.", "Our own script averages the atoms' charges, and gives any maximum of the density on a bond between two like atoms of a non-metal or metalloid to those atoms.", "Electrons between the atoms, as in an electride, count as an atom's unless the density has a maximum there.", "The values leave out spin–orbit coupling.", "The remaining notes are on the crystal's structure and ground state.", "Without a U, r²SCAN can turn an insulating oxide or halide with moments into a metal.", "The magnetic orders were compared without spin–orbit coupling, which is strong on Pt, and can change which is lowest.", "r²SCAN can give a metal moments that are too large, or that the real one lacks, and can choose the wrong order."], "caution": "The crystal's structure or ground state is in some doubt; see the notes after the results.", "structure": {"cell": {"a": 5.703, "b": 5.726, "c": 9.854, "beta": 125.09}, "sites": [["Sr", "4e", 0.2418, 0.037, 0.7493], ["Pt", "2a", 0, 0, 0], ["In", "2d", 0.5, 0, 0.5], ["O", "4e", 0.1603, 0.2208, 0.4603], ["O", "4e", 0.2384, 0.7036, 0.4604], ["O", "4e", 0.3151, 0.0164, 0.2402]], "relaxed_in": "r²SCAN", "starting_structure": "a calculated one from the Alexandria database"}, "values": {"mean_charges_e": {"Sr": 1.63, "Pt": 1.8, "In": 1.99, "O": -1.17}, "mean_basin_volumes_Å3": {"Sr": 15.9, "Pt": 11.7, "In": 11.1, "O": 12.9}}, "ground_state": {"method": "r²SCAN", "program": "our DFT code", "energy_above_hull_meV_per_atom": 8, "magnetic_order": "ferromagnetic", "kind_of_order_is_decided_in_this_method": false}, "notes_on_the_results": {"notes": ["The remaining notes are on the crystal's structure and ground state.", "The magnetic order is undecided, since the lowest states are too close to rank with confidence.", "Spin–orbit coupling takes the ground state's largest spin moment from 0.32 to 0.13 μB."]}, "run_times": {"this_property": ["Our DFT code, r²SCAN single point with Bader charges (20 atoms, 336 k-points, spin-polarised): 69 s on 16 vCPUs (AMD EPYC)."]}}